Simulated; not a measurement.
{"formula": "MgSiP2", "space_group": "Pna2_1", "property": "self-trapping of a carrier as a small polaron", "of": {"carrier": "hole"}, "method": {"name": "r²SCAN supercell at one k-point, searched from several distortions in PBEsol, with the carrier's self-interaction avoided by taking its energy from an orbital of the distorted, neutral cell and its forces from a run with a twentieth of it", "program": "VASP 6.6.1, with our DFT code for the permittivities", "known_error": "In 34 cases in oxides and halides, of which only three were free holes, it agreed with measurement on whether a carrier traps itself."}, "notes": ["A starting distortion around a single atom was calculated for P, and for no other element.", "The remaining notes are on the crystal's structure and ground state.", "The gap in r²SCAN is typically 20 to 30% too narrow, by our tests."], "caution": "Some of these results are doubtful; see the notes after them.", "values": {"trapping_energy_eV": 0.0}, "structure": {"cell": {"a": 6.574, "b": 8.04, "c": 6.349}, "sites": [["Mg", "4a", 0.0881, 0.1205, 0], ["Si", "4a", 0.0694, 0.626, 0.0038], ["P", "4a", 0.0524, 0.6072, 0.3593], ["P", "4a", 0.1029, 0.1458, 0.3997]], "relaxed_in": "r²SCAN", "starting_structure": "a calculated one from the Alexandria database"}, "ground_state": {"method": "r²SCAN", "program": "our DFT code", "energy_above_hull_meV_per_atom": 0, "magnetic_order": "none"}, "notes_on_the_results": {"notes": ["The supercell has 64 atoms, and its images lie 12.2 Å apart. In that cell, at one mean-value k-point, away from Γ, VASP relaxed two starting distortions with PBEsol, in which none bound the hole, and then the likeliest of them with r²SCAN. In r²SCAN, at that k-point, the undistorted cell's highest filled orbital is 92% on P, counting only what lies within spheres about the atoms.", "No self-trapped hole was found. From the likeliest starting structure it spread too far to count as localised in both functionals, even when the forces that it exerts on the atoms were artificially increased. So the trapping energy is given as 0. A large polaron, wider than the cell, isn't ruled out.", "Another form of this crystal is 2 meV per atom lower, so this one may be unstable to a distortion that this supercell can't hold."]}, "run_times": {"this_property": ["Our DFT code, r²SCAN single point (16 atoms, 36 k-points): 12 s on 4 vCPUs (AMD EPYC).", "Our DFT code, r²SCAN DFPT Γ-point phonons, permittivity and Born charges with their ground state (16 atoms, 48 k-points, 180-point k-mesh for the density and further k-points of its own for the field's response): 90 s on 16 vCPUs (AMD EPYC).", "pydefect, finite-size charge corrections: 2 s on 4 vCPUs (Intel Xeon)."]}}